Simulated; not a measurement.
{"material": "amorphous Ge₂₆As₁₇Sb₁₃Se₄₄", "nominal_atomic_percent": {"As": 17.0, "Ge": 26.0, "Sb": 13.0, "Se": 44.0}, "how_its_cells_were_made": "A learned potential (a NEP) cooled 6 melts of about 100 atoms (starting temperature 1200 K) at 0.7 K/ps, under 0.3 GPa, and another, PET-MAD, annealed them. VASP, in r²SCAN+rVV10 without spin, then relaxed each glass's atoms and volume at 0 K. The melts were cooled under a load, which was chosen to bring six trial glasses near their measured densities. So fast a quench leaves more disorder than a real glass has, and the composition may really crystallise or unmix.", "cell": "Number 4 of 6. One cell's values scatter about the glass's.", "atoms_in_the_cell": {"As": 17, "Ge": 26, "Sb": 13, "Se": 44}, "structure": {"method": "A learned potential's quench, last relaxed in r²SCAN+rVV10 by our DFT code.", "cubic_cell_side_angstrom": 14.047, "positions_angstrom": {"As": [[0.19, 12.84, 0.9], [12.45, 13.73, 3.53], [13.57, 1.83, 4.1], [5.84, 4.62, 3.2], [4.77, 2.65, 13.75], [6.84, 4.68, 6.39], [3.71, 8.41, 13.39], [2.34, 8.05, 8.27], [13.36, 12.59, 5.58], [0.47, 0.68, 6.29], [9.88, 0.29, 0.18], [2.87, 13.22, 11.96], [6.41, 8.72, 7.64], [4.2, 11.53, 10.71], [4.96, 8.1, 1.52], [11.31, 12.35, 0.39], [13.92, 6.37, 5.58]], "Ge": [[2.46, 9.27, 5.01], [10.63, 7.02, 1.72], [13.98, 7.68, 7.71], [12.42, 4.92, 13.69], [1.24, 0.0, 10.26], [13.34, 0.94, 11.44], [11.62, 11.96, 12.08], [7.85, 12.77, 6.89], [4.22, 5.73, 1.78], [8.91, 13.69, 2.41], [11.34, 3.29, 3.42], [4.6, 5.27, 7.57], [13.59, 0.94, 13.88], [6.35, 2.8, 1.64], [4.42, 13.39, 7.09], [1.64, 12.39, 3.73], [5.26, 10.14, 12.5], [10.44, 7.32, 4.55], [7.58, 6.97, 6.38], [7.93, 5.88, 2.38], [7.34, 4.18, 8.72], [2.22, 5.69, 5.01], [0.69, 6.82, 11.02], [1.26, 11.7, 13.01], [11.99, 8.39, 12.66], [0.9, 3.54, 9.33]], "Sb": [[7.07, 2.95, 12.38], [12.04, 12.75, 7.96], [6.0, 7.27, 9.9], [11.42, 3.65, 7.95], [12.06, 9.8, 4.77], [6.35, 0.35, 2.79], [1.84, 2.15, 2.65], [9.61, 10.31, 0.54], [5.81, 13.58, 10.01], [8.89, 9.47, 8.37], [8.06, 1.41, 6.46], [5.43, 13.4, 0.21], [7.44, 0.08, 12.37]], "Se": [[5.18, 3.7, 9.51], [10.63, 4.36, 5.57], [5.52, 1.51, 6.48], [8.92, 11.36, 2.91], [8.24, 5.92, 10.11], [9.54, 11.09, 6.37], [3.51, 10.77, 3.6], [10.33, 6.49, 13.31], [3.9, 7.39, 5.08], [12.49, 5.44, 2.13], [6.48, 11.03, 0.33], [6.98, 7.25, 0.53], [3.88, 4.86, 13.62], [2.47, 1.78, 9.28], [2.65, 0.09, 5.19], [5.94, 11.9, 5.83], [1.98, 8.79, 10.52], [2.25, 10.08, 0.39], [7.96, 12.32, 9.25], [0.63, 12.7, 8.43], [7.93, 7.86, 4.15], [0.99, 2.76, 0.24], [2.3, 10.21, 7.16], [10.17, 10.25, 11.53], [12.5, 9.53, 7.37], [12.8, 6.8, 9.63], [8.46, 3.29, 0.57], [13.09, 3.21, 10.81], [13.96, 3.97, 7.19], [11.71, 1.18, 7.06], [13.67, 10.91, 11.47], [7.09, 9.13, 11.37], [11.26, 14.0, 10.83], [2.28, 5.25, 10.21], [12.04, 9.23, 1.08], [9.88, 7.27, 7.1], [0.27, 8.42, 4.1], [1.94, 5.37, 2.65], [8.64, 2.17, 8.96], [0.25, 6.72, 13.32], [2.37, 13.71, 1.65], [10.26, 0.53, 4.2], [11.64, 1.82, 0.86], [3.12, 3.83, 6.1]]}}, "density": {"method": "The volume that VASP's r²SCAN+rVV10 gave after the learned potential's quench.", "known_error": "It was about 4% under the measured density in 32 chalcogenide glasses and films.", "g_per_cm3": 4.92}, "thermal_conductivity": {"method": "Calculated by the harmonic theory of Allen and Feldman, in r²SCAN+rVV10 without spin, by our plane-wave PAW DFT code. That relaxed the cell's atoms again at its volume, to 0.003 eV/Å, and found its force constants by perturbation theory, at 300 eV and Γ. They were interpolated to 4×4×4 wavevectors, with the long-ranged forces of the Born charges. A mode's diffusivity sums its couplings to the others by the heat flux, and we gave that sum's delta function a Gaussian's standard deviation of 0.4 meV, which is four spacings of the lower half of the modes. The modes have Bose–Einstein statistics, and the structure is frozen at every temperature. Anharmonicity, the long free paths of sound waves, any electrons' heat and a film's interfaces are left out.", "known_error": "It usually reads low, and it failed its check on changes. For about 35 chalcogenide glasses and films at room temperature, it gave a median of about 0.75 of the measured value, and 0.6 to 1.15 for eight in ten. Most bulk selenides read about 0.7, as did Ge₂Sb₂Te₅, the best-measured film, while one laboratory's films and two Te-rich glasses mostly read high. It followed the changes among bulk Ge–Ga–Se glasses, but among like tellurides it did worse than assuming none. Other temperatures are unchecked, and many such glasses soften or crystallise below 600 K.", "at_300_k_w_per_m_k": 0.175, "along_x_y_and_z_at_300_k_w_per_m_k": [0.143, 0.203, 0.178], "by_temperature_w_per_m_k": {"100 K": 0.157, "150 K": 0.167, "200 K": 0.171, "250 K": 0.173, "300 K": 0.175, "400 K": 0.176, "500 K": 0.176, "600 K": 0.177}}, "dielectric_response": {"method": "Perturbation theory in r²SCAN+rVV10 by our DFT code, on one shifted k-point, with the ions' part from the harmonic modes at Γ. One soft mode can dominate that part in a cell.", "known_error": "These weren't checked against measurements, and defect levels in a quenched cell's gap can inflate them. In 99 chalcogenide cells the electronic constant was a median 6% above that of a method in VASP, and the static one 9%. In this cell, the program warned that the k-points may be too few for this response.", "electronic_dielectric_constant": 11.9, "static_dielectric_constant": 20.5, "mean_born_charges_e": {"As": 0.15, "Ge": 2.21, "Sb": 1.85, "Se": -1.91}}, "run_times": ["r²SCAN+rVV10 relaxation, perturbation theory with a field and Allen–Feldman sums in our DFT code (100 atoms): 1,002 s on 16 vCPUs (AMD EPYC)."]}